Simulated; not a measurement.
{"reaction": "Se(OiPr)2 → Se(OiPr) + OiPr", "what": "Loss of OiPr from diisopropoxoselenium as a radical, in the gas", "ligands": {"OiPr": "isopropoxo"}, "about": "Each species is calculated as one uncharged molecule in vacuum, in its lowest form found, whatever its form in a real solid, liquid or vapour. Molecules are chosen to fill series, and some have never been made.", "series": ["Loss of OiPr from M(OiPr)2 as a radical, in the gas", "Loss of X from SeX2 as a radical, in the gas", "Loss of OiPr from Se(OiPr)Z as a radical, in the gas"], "method": {"program": "The DFT code, in Gaussian basis sets, with all electrons and scalar relativity (X2C).", "structures": "Shapes, conformers and spins were searched with the learned potential OrbMol-v2. The lowest few of each spin were then relaxed in PBE0-D3(BJ), which also gave the harmonic vibrations. That used x2c-TZVPPall on C and H, and the energies' basis on other atoms.", "energies": "Single points on those structures, each with a search for lower electronic states, in x2c-TZVPPall (quadruple zeta from K on) with added diffuse functions, and with no counterpoise correction. Open shells are unrestricted, and so is a singlet where that lowers it. Each species has the spin that is lowest in ωB97M-V, which is the main method. ωB97M(2) is a double hybrid.", "CCSD(T)": "On restricted Hartree–Fock orbitals, in x2c-TZVPPall, plus MP2's change on going to x2c-QZVPPall with added diffuse functions. Hf to Hg instead have cc-pwCVTZ-PP and cc-pwCVQZ-PP, with core potentials. The valence is correlated, with any shells just under it, and the rest is frozen. It isn't extrapolated to a complete basis.", "thermal_terms": "An ideal gas at 1 bar, of rigid rotors with PBE0-D3(BJ)'s unscaled harmonic vibrations. The entropy of modes under about 100 cm⁻¹ is damped by Grimme's formula. Only one conformer counts, so entropies and free energies of floppy molecules are rough. All the methods share these terms, and the spin–orbit shift.", "charges_and_bond_orders": "Intrinsic charges and spin populations come from the DFT code's own form of intrinsic atomic orbitals, and bond orders are Wiberg–Mayer indices in similar orbitals.", "spin_orbit_coupling": "Only degenerate radicals' first-order lowering is counted, from their PBE0 orbitals, or for a free atom from the DFT code's built-in PBE atom."}, "check_against_measurements": "This reaction counts as unchecked, as the check had too few cases like it. On 36 measured main-group bond enthalpies (nearly all to H, halogens or alkyls, and none of them to Ga or In), ωB97M-V is off by a mean of 10 kJ/mol (3.1%), and passes the marks that were set beforehand.", "check_of_the_search": "Of 139 random reactions that were searched again, with 2.5 times the effort and other random starts, 0 of 263 species and 2 of 32 saddles came out over 4 kJ/mol lower. The largest fall in a barrier was 41 kJ/mol (13%). The reaction enthalpies moved by a mean of 0.1 kJ/mol (0.04%). That leaves out 1 whose repeat hadn't ended.", "products_less_reactants": {"enthalpy_at_298_K_kJ_per_mol": {"ωB97M-V": 243.2, "PBE0-D3(BJ)": 234.3, "r²SCAN-D4": 229.8, "ωB97M(2)": 255.1, "CCSD(T)": 252.6}, "agreement": "The 5 values agree on its sign. They span 25 kJ/mol, or 10% of ωB97M-V's.", "its_parts_kJ_per_mol": {"ωB97M-V electronic energy": 253.8, "spin–orbit shift": 0.0, "PBE0-D3(BJ) zero-point energy": -11.5, "heating to 298 K": 0.9}, "PBE0-D3(BJ)_entropy_at_298_K_J_per_mol_K": 201, "ωB97M-V_Gibbs_energy_at_1_bar_kJ_per_mol": {"298 K": 183, "500 K": 141, "700 K": 99}, "D3(BJ)_dispersion's_part_of_PBE0's_value_kJ_per_mol": 13.5}, "the_broken_bond_in_PBE0-D3(BJ)": {"ligand": "OiPr", "distances_Å": {"Se–O": 1.777}, "bond_order": 0.88, "relaxed_force_constant_N_per_m": 349, "ligand's_intrinsic_charge_e": -0.33, "ligand's_Bader_charge_e": -0.48, "electronic_energy_to_part_the_unrelaxed_fragments_kJ_per_mol": 253, "their_relaxation_afterwards_kJ_per_mol": {"the rest": -1, "the ligand": -8}}, "ceilings_on_the_rate": {"method": "A rough ceiling, as no path was searched: the equilibrium constant, times the rate at which the two products would rejoin if every collision of hard spheres 5 Å across did so, and at most kT/h. A barrier to rejoining, a change of spin or the need to line up makes the real rate lower, perhaps by powers of ten. It's the forward rate alone, in the high-pressure limit, so a small molecule at a reactor's pressure can be far slower, and a surface far faster. The rates aren't checked against measurements, and an error of 10 kJ/mol changes one 8-fold at 300 °C. The methods share their entropies, whose error can be tenfold too, and isn't in the spread.", "200 °C": {"log10_of_the_rate_per_s": {"ωB97M-V": -6.4, "PBE0-D3(BJ)": -5.4, "r²SCAN-D4": -4.9, "ωB97M(2)": -7.7, "CCSD(T)": -7.4}, "spread_across_methods_in_powers_of_ten": 2.8, "in_ωB97M-V": {"set_by": "the products' parting", "ΔH_kJ_per_mol": 242, "log10_of_the_prefactor_of_exp(−ΔH/RT)_per_s": 20.3}}, "300 °C": {"log10_of_the_rate_per_s": {"ωB97M-V": -1.7, "PBE0-D3(BJ)": -0.9, "r²SCAN-D4": -0.5, "ωB97M(2)": -2.8, "CCSD(T)": -2.6}, "spread_across_methods_in_powers_of_ten": 2.3, "in_ωB97M-V": {"set_by": "the products' parting", "ΔH_kJ_per_mol": 240, "log10_of_the_prefactor_of_exp(−ΔH/RT)_per_s": 20.2}}, "400 °C": {"log10_of_the_rate_per_s": {"ωB97M-V": 1.6, "PBE0-D3(BJ)": 2.3, "r²SCAN-D4": 2.6, "ωB97M(2)": 0.7, "CCSD(T)": 0.9}, "spread_across_methods_in_powers_of_ten": 2.0, "in_ωB97M-V": {"set_by": "the products' parting", "ΔH_kJ_per_mol": 239, "log10_of_the_prefactor_of_exp(−ΔH/RT)_per_s": 20.2}}}, "species": [{"species": "Se(OiPr)2", "name": "diisopropoxoselenium", "formula": "C6H14O2Se", "spin": "singlet", "starts_relaxed": {"by the learned potential": 32, "by DFT, until clearly higher": 3}, "in_PBE0-D3(BJ)": {"bonds_to_the_centre": [{"ligand": "OiPr", "count": 2, "distances_Å": {"Se–O": 1.777}, "bond_order": 0.88, "relaxed_force_constant_N_per_m": 349, "ligand's_intrinsic_charge_e": -0.33}], "angles_degrees": {"O–Se–O": [104]}, "centre's_charge_e": {"intrinsic": 0.66, "Bader": 0.97}, "dipole_moment_D": 0.61, "highest_filled_level_eV": -6.26, "orbital_gap_eV": 5.7, "zero_point_energy_kJ_per_mol": 516.7, "entropy_at_298_K_J_per_mol_K": 451, "strongest_harmonic_infrared_bands_[cm⁻¹,km/mol]": [[681, 76], [854, 93], [957, 119], [1140, 156], [3135, 110]], "atoms_Å": "Se 0.000 0.000 0.000; C -1.145 0.346 -3.170; C -0.183 1.257 -2.439; C -0.213 2.675 -2.959; O -0.522 1.340 -1.043; H -2.165 0.724 -3.079; H -0.887 0.299 -4.230; H -1.113 -0.664 -2.760; H 0.833 0.854 -2.519; H -1.215 3.096 -2.855; H 0.485 3.305 -2.407; H 0.060 2.695 -4.016; C -3.070 -2.453 0.716; C -2.446 -1.079 0.644; C -3.388 -0.038 0.080; O -1.281 -1.217 -0.189; H -3.955 -2.432 1.355; H -2.364 -3.179 1.120; H -3.374 -2.784 -0.280; H -2.117 -0.769 1.642; H -4.274 0.051 0.712; H -2.903 0.937 0.024; H -3.707 -0.323 -0.925"}}, {"species": "Se(OiPr)", "name": "isopropoxoselenium", "formula": "C3H7OSe", "spin": "doublet", "⟨S²⟩_in_ωB97M-V": 0.753, "starts_relaxed": {"by the learned potential": 24, "by DFT, until clearly higher": 2}, "in_PBE0-D3(BJ)": {"bonds_to_the_centre": [{"ligand": "OiPr", "count": 1, "distances_Å": {"Se–O": 1.76}, "bond_order": 1.12, "relaxed_force_constant_N_per_m": 417, "ligand's_intrinsic_charge_e": -0.23}], "centre's_charge_e": {"intrinsic": 0.23, "Bader": 0.41}, "centre's_intrinsic_spin_population": 0.82, "dipole_moment_D": 1.89, "highest_filled_level_eV": -6.33, "orbital_gap_eV": 2.88, "zero_point_energy_kJ_per_mol": 257.2, "entropy_at_298_K_J_per_mol_K": 351, "strongest_harmonic_infrared_bands_[cm⁻¹,km/mol]": [[866, 29], [959, 66], [1137, 70], [1396, 28], [3136, 46]], "atoms_Å": "Se 0.000 0.000 0.000; C 3.068 1.300 2.188; C 1.717 0.639 2.042; C 1.550 -0.574 2.928; O 1.613 0.248 0.658; H 3.155 2.158 1.521; H 3.206 1.642 3.215; H 3.865 0.593 1.950; H 0.919 1.360 2.248; H 1.627 -0.289 3.978; H 2.324 -1.313 2.710; H 0.572 -1.031 2.768"}}, {"species": "OiPr", "name": "isopropoxyl radical", "formula": "C3H7O", "smiles": "CC(C)[O]", "spin": "doublet", "⟨S²⟩_in_ωB97M-V": 0.754}], "run_times": ["search over shapes, conformers and spins, with the learned potential OrbMol-v2, 3 runs (11 to 23 atoms): 14 to 208 s each on 4 vCPUs (AMD EPYC).", "PBE0-D3(BJ) relaxations and vibrations, in the DFT code (23 atoms): 356 s on 8 vCPUs (AMD EPYC).", "single points in four functionals, with PBE0's charges and bond orders, in the DFT code (23 atoms): 216 s on 8 vCPUs (AMD EPYC).", "PBE0-D3(BJ) relaxations and vibrations, in the DFT code, 2 runs (11 to 12 atoms): 35 to 268 s each on 4 vCPUs (AMD EPYC).", "single points in four functionals, with PBE0's charges and bond orders, in the DFT code, 2 runs (11 to 12 atoms): 49 to 188 s each on 4 vCPUs (AMD EPYC).", "CCSD(T) in a triple-zeta basis, and MP2 in a quadruple-zeta one, in the DFT code (23 atoms): 23 s on one H200.", "CCSD(T) in a triple-zeta basis, and MP2 in a quadruple-zeta one, in the DFT code (12 atoms): 419 s on 16 vCPUs (AMD EPYC).", "CCSD(T) in a triple-zeta basis, and MP2 in a quadruple-zeta one, in the DFT code (11 atoms): 95 s on 8 vCPUs (AMD EPYC).", "PBE0-D3(BJ) single points of the two unrelaxed fragments, in the DFT code (12 atoms): 18 s on 8 vCPUs (AMD EPYC)."]}